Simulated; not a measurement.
{"formula": "KGdMo2O8", "space_group": "P-1", "property": "band gap", "method": {"name": "HSE06, without phonons or spin–orbit coupling", "program": "dft"}, "notes": ["HSE06 with spin–orbit coupling isn't set up here for magnets.", "Coordinates of k are in the reciprocal axes of the conventional cell.", "The remaining notes are on the crystal's structure and ground state.", "r²SCAN can choose the wrong magnetic order, or give one to a crystal that really has none."], "caution": "The crystal's structure or ground state is in some doubt; see the notes after the results.", "values": {"band_gap_eV": 4.92, "gap_type": "direct", "valence_top_at": "Γ", "conduction_bottom_at": "Γ", "least_direct_gap_eV": 4.92, "band_gap_with_spin_orbit_eV": null}, "structure": {"cell": {"a": 5.286, "b": 6.914, "c": 10.677, "alpha": 93.98, "beta": 103, "gamma": 112.46}, "sites": [["K", "2i", 0.19, 0.3055, 0.0567], ["Gd", "2i", 0.3075, 0.1866, 0.4382], ["Mo", "2i", 0.0424, 0.4279, 0.6714], ["Mo", "2i", 0.4249, 0.0618, 0.7832], ["O", "2i", 0.0544, 0.3573, 0.306], ["O", "2i", 0.175, 0.0595, 0.6295], ["O", "2i", 0.2387, 0.4102, 0.8185], ["O", "2i", 0.2544, 1.0018, 0.9042], ["O", "2i", 0.2727, 0.8124, 0.4147], ["O", "2i", 0.2827, 0.4831, 0.5679], ["O", "2i", 0.2882, 0.6945, 0.1579], ["O", "2i", 0.4301, 0.1267, 0.2493]], "relaxed_in": "r²SCAN", "starting_structure": "a calculated one from the Materials Project"}, "ground_state": {"method": "r²SCAN", "program": "dft", "energy_above_hull_meV_per_atom": 0, "band_gap_eV": 3.84, "magnetic_order": "antiferromagnetic", "kind_of_order_is_decided_in_this_method": false}, "notes_on_the_results": {"notes": ["The valence bands are as high at a point near k = (0, 0.2, −0.29), to within 0.01 eV.", "The remaining notes are on the crystal's structure and ground state.", "The magnetic order is undecided, since the lowest states are too close to rank with confidence."], "on_the_method": {"known_error": "In our tests on 35 oxides of early transition metals to which it gave over 4 eV, HSE06's gap was always wider than the measured one, mostly an edge of absorption, by 1.0 eV on average."}}, "run_times": {"this_property": ["HSE06 single point with band energies (24 atoms, 18 k-points, bands at 7 k-points, spin-polarised): 1.7 min on 16 vCPUs (AMD EPYC)."]}}